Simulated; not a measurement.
{"formula": "Bi4Se3S3", "space_group": "Pmc2_1", "property": "electric field gradients and quadrupole couplings", "method": {"name": "r²SCAN+rVV10", "program": "dft", "known_error": "In our tests on 74 crystals, 83 quadrupole couplings of various elements lay typically 10% from the measured ones, and within 25% four times in five, though small ones can be far off."}, "notes": ["The gradients are for atoms at rest. Vzz is the tensor's principal value of largest size. A coupling is the size of eQVzz/h, for the isotope's tabulated quadrupole moment Q (Stone, IAEA, INDC(NDS)-0833, 2021, and for Bi arXiv:2503.19488). A site's number counts its element's sites in the structure's order. The gradients are calculated with harder PAW data than usual, which can change the gradients at elements other than Bi by about a tenth.", "Spin–orbit coupling is left out, which can move the gradients at and beside Bi. In our tests it moved some heavy elements' by next to nothing, and Bi's in Bi₂Se₃ by over half.", "The remaining notes are on the crystal's structure and ground state.", "Without spin–orbit coupling, the gap in r²SCAN+rVV10 of a compound of Pb, Bi or Po can be far wider than the real one, as it is in PbTe and Bi₂Te₃.", "With spin–orbit coupling a gap in r²SCAN+rVV10 is usually too narrow, so it needn't be nearer the real one than the gap without."], "caution": "Some of these results are doubtful; see the notes after them.", "values": {"sites": {"Bi1": {"Vzz_1e21_V_per_m2": -6.52, "asymmetry": 0.96, "Vzz_axis": "along c", "isotope": "209Bi", "quadrupole_coupling_size_MHz": 66.5, "highest_NQR_line_MHz": 10.2}, "Bi2": {"Vzz_1e21_V_per_m2": -28.7, "asymmetry": 0.02, "Vzz_axis": "at 16° to its shortest bond (to Se)", "isotope": "209Bi", "quadrupole_coupling_size_MHz": 293, "highest_NQR_line_MHz": 48.8}, "Bi3": {"Vzz_1e21_V_per_m2": -23.3, "asymmetry": 0.04, "Vzz_axis": "at 20° to its shortest bond (to Se)", "isotope": "209Bi", "quadrupole_coupling_size_MHz": 237, "highest_NQR_line_MHz": 39.6}, "Bi4": {"Vzz_1e21_V_per_m2": 7.53, "asymmetry": 0.67, "Vzz_axis": "along b", "isotope": "209Bi", "quadrupole_coupling_size_MHz": 76.9, "highest_NQR_line_MHz": 12.3}, "Se1": {"Vzz_1e21_V_per_m2": -4.82, "asymmetry": 0.16}, "Se2": {"Vzz_1e21_V_per_m2": 12.7, "asymmetry": 0.87}, "Se3": {"Vzz_1e21_V_per_m2": 13.3, "asymmetry": 0.85}, "S1": {"Vzz_1e21_V_per_m2": -7.25, "asymmetry": 0.42, "isotope": "33S", "quadrupole_coupling_size_MHz": 12.2, "highest_NQR_line_MHz": 6.25}, "S2": {"Vzz_1e21_V_per_m2": -8.51, "asymmetry": 0.38, "isotope": "33S", "quadrupole_coupling_size_MHz": 14.3, "highest_NQR_line_MHz": 7.31}, "S3": {"Vzz_1e21_V_per_m2": -3.47, "asymmetry": 0.22, "isotope": "33S", "quadrupole_coupling_size_MHz": 5.82, "highest_NQR_line_MHz": 2.93}}}, "structure": {"cell": {"a": 4.062, "b": 11.312, "c": 11.572}, "sites": [["Bi", "2a", 0, 0.0877, 0], ["Bi", "2a", 0, 0.2911, 0.3265], ["Bi", "2b", 0.5, 0.2114, 0.6505], ["Bi", "2b", 0.5, 0.4215, 0.9702], ["Se", "2a", 0, 0.0469, 0.7099], ["Se", "2a", 0, 0.3846, 0.5433], ["Se", "2b", 0.5, 0.1177, 0.4337], ["S", "2a", 0, 0.3075, 0.8651], ["S", "2b", 0.5, 0.1991, 0.1063], ["S", "2b", 0.5, 0.4456, 0.2738]], "relaxed_in": "r²SCAN+rVV10", "starting_structure": "a calculated one from the Materials Project"}, "ground_state": {"method": "r²SCAN+rVV10", "program": "dft", "energy_above_hull_meV_per_atom": 11, "magnetic_order": "none"}, "notes_on_the_results": {"notes": ["By Löwdin's projections, Bi2's p orbital along the axis of Vzz holds 0.81 electrons, and the two across it 0.73 each on average; Bi3's p orbital along the axis of Vzz holds 0.82 electrons, and the two across it 0.76 each on average; Bi4's p orbital along the axis of Vzz holds 0.73 electrons, and the two across it 0.74 each on average. These counts move charge from anions to cations, so they compare only between sites with like neighbours, and to about 0.03 electron. In our tests an imbalance of under 0.2 electron followed the gradient poorly.", "Where the asymmetry is near 1, Vzz's sign and axis say little."]}, "run_times": {"this_property": ["r²SCAN+rVV10 single point with electric field gradients (20 atoms, 84 k-points, 800 eV cutoff): 71 s on 16 vCPUs (AMD EPYC).", "r²SCAN+rVV10 single point (20 atoms, 84 k-points): 24 s on 16 vCPUs (AMD EPYC).", "Together these used 25 vCPU-minutes."]}}